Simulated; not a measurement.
{"formula": "Hf2Cu3Ag", "space_group": "P4mm", "property": "relaxed structure and formation energy", "method": {"name": "r²SCAN", "program": "dft", "known_error": "On alloys and other crystals with few anions or none in our tests, it missed measured formation enthalpies by 0.05 eV per atom and volumes by 1.5% on average. Its competing phases and elements may have used any of our builds. Put on one zero, their energies agreed within 0.13 meV per atom in nine of ten, but about one magnetic run in fifty ended in another state."}, "notes": ["A learned potential took the relaxation's first steps, and DFT finished it. No distortion of lower symmetry was looked for, except any that an order of spins or orbitals brings, so the crystal may be unstable against one.", "The values with spin–orbit coupling rest on a further run, with no atom moved and the spins started along c. All the others leave it out.", "The hull is built from a list of measured and predicted phases of these elements, in the same method. Most of those were relaxed by a learned potential and then loosely by DFT, which in a few left the potential's cell as it was.", "In our tests the cohesive energies of 22 transition metals missed by 0.4 eV per atom on average, and a compound carries its elements' errors in proportion.", "The states at the Fermi level are averaged over about 0.1 eV.", "A label such as Hf1 counts that element's sites, in the structure's order.", "The formation energy is relative to hcp Hf, fcc Cu and fcc Ag.", "Our list of phases has no other structure of this formula, so none was compared."], "caution": "Some of these results are doubtful; see the notes after them.", "structure": {"cell": {"a": 3.314, "c": 8.619}, "sites": [["Hf", "1a", 0, 0, 0], ["Hf", "1b", 0.5, 0.5, 0.4795], ["Cu", "1a", 0, 0, 0.3105], ["Cu", "1a", 0, 0, 0.6485], ["Cu", "1b", 0.5, 0.5, 0.169], ["Ag", "1b", 0.5, 0.5, 0.8056]], "relaxed_in": "r²SCAN", "before_relaxation": {"source": "a calculated one from the Open Quantum Materials Database", "space_group": "P4mm", "cell": {"a": 3.34, "c": 8.617}, "sites": [["Hf", "1a", 0, 0, 0], ["Hf", "1b", 0.5, 0.5, 0.4801], ["Cu", "1a", 0, 0, 0.3119], ["Cu", "1a", 0, 0, 0.6486], ["Cu", "1b", 0.5, 0.5, 0.1681], ["Ag", "1b", 0.5, 0.5, 0.8074]]}}, "values": {"formation_energy_eV_per_atom": -0.066, "energy_above_hull_meV_per_atom": 92, "cohesive_energy_eV_per_atom": 4.61, "band_gap_eV": 0.0, "states_at_fermi_level_per_eV_per_atom": 0.33, "unenhanced_sommerfeld_coefficient_mJ_per_K2_per_mol_of_atoms": 0.78, "density_g_per_cm3": 11.5, "volume_Å3_per_atom": 15.78, "magnetic_order": "ferromagnetic", "kind_of_order_is_decided_in_this_method": false, "net_moment_μB_per_formula_unit": 0.64, "formation_energy_with_spin_orbit_eV_per_atom": -0.068, "band_gap_with_spin_orbit_eV": 0.0, "dimensions_of_bonding": 3, "is_polar": true, "nearest_neighbours_Å": {"Cu–Cu": 2.64, "Hf–Cu": 2.68, "Cu–Ag": 2.71}, "neighbours": {"Hf1": "6 Cu (1 at 2.68, 4 at 2.76 and 1 at 3.03 Å), 4 Ag at 2.88 Å and 4 Hf at 3.31 Å", "Hf2": "9 Cu (1 at 2.68 and 8 at 2.76 Å), 1 Ag at 2.81 Å and 4 Hf at 3.31 Å", "Cu1": "5 Cu (4 at 2.64 and 1 at 2.91 Å) and 5 Hf (1 at 2.68 and 4 at 2.76 Å)", "Cu2": "4 Ag at 2.71 Å, 5 Hf (4 at 2.76 and 1 at 3.03 Å) and 1 Cu at 2.91 Å", "Cu3": "4 Cu at 2.64 Å, 5 Hf (1 at 2.68 and 4 at 2.76 Å) and 1 Ag at 3.13 Å", "Ag": "5 Cu (4 at 2.71 and 1 at 3.13 Å) and 5 Hf (1 at 2.81 and 4 at 2.88 Å)"}, "shortest_distances_of_other_pairs_Å": {"Ag–Ag": 3.31}, "lowest_mixture_of_other_formulas": [{"formula": "Hf7Cu10", "space_group": "Cmce", "share_of_atoms": 0.787, "formation_energy_eV_per_atom": -0.19, "structure_is_from": "the Materials Project"}, {"formula": "Ag", "share_of_atoms": 0.157}, {"formula": "HfCu4Ag", "space_group": "F-43m", "share_of_atoms": 0.056, "formation_energy_eV_per_atom": -0.15, "structure_is_by_analogy": true}], "energy_above_that_mixture_meV_per_atom": 92}, "notes_on_the_results": {"notes": ["The magnetic order is undecided, since a rougher run with opposed spins, which are slight within the atomic spheres, ended near or below parallel spins and wasn't followed up. DFT often gives a metal weak moments that the real one lacks, so this one's may not be real.", "Its states at the Fermi level have no value with spin–orbit coupling, since the ground state and the further runs with it and without it don't all have the same net moment, which may or may not be the coupling's doing."]}, "run_times": {"relaxation_and_ground_state": ["The learned potential PET-MAD, first guess at the structure, which DFT may not use (6 atoms): 11 s on 4 vCPUs (AMD EPYC).", "r²SCAN single point, 11 runs: from 21 s (6 atoms, 432 k-points, light settings) to 2.7 min (12 atoms, 216 k-points, spin-polarised, light settings) on 4 vCPUs (Intel Xeon), summing to 14 min.", "r²SCAN single point (12 atoms, 288 k-points, spin-polarised, light settings): 31 s on 16 vCPUs (AMD EPYC).", "r²SCAN relaxation, 2 runs (6 atoms): 11 s (968 k-points, 4 steps) and 13 s (384 k-points, spin-polarised, 6 steps) on 16 vCPUs (AMD EPYC).", "r²SCAN single point with band energies (6 atoms, 968 k-points, bands at 234 k-points, spin-polarised): 28 s on 16 vCPUs (AMD EPYC).", "r²SCAN single point with density of states (6 atoms, 216 k-points, 1,728-point k-mesh for the density of states, spin-polarised): 38 s on 4 vCPUs (Intel Xeon).", "r²SCAN+SOC single point with density of states (6 atoms, 216 k-points, 1,728-point k-mesh for the density of states): 25 s on 16 vCPUs (AMD EPYC).", "Together these used 87 vCPU-minutes."]}}